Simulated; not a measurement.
{"step": "NO* → N* + O*", "face": "NbSi₂(10-12)", "about": "Part of a network of reactions for the thermal atomic layer deposition of NbSi2 on itself. The slab was cut from the crystal at rev-vdW-DF2's lattice (a = 4.810, c = 6.607 Å), and is 7.6 Å thick, with its lowest 52% of atoms held and Si outermost. In rev-vdW-DF2 it had the lowest surface energy, by only 1 to 3%, of 24 endings of 6 low-index faces that aren't polar, each in its smallest cell, at chemical potentials midway between those of the film's equilibria with its two neighbouring solids. In rev-vdW-DF2's tests of this slab with Cl, CO and an adatom, a finer k-mesh than the energies' moved an energy of adsorption by up to 0.006 eV (0.5%), a wider cell (where the site was the same) by 0.01 eV (1.0%), and more held layers by 0.03 eV (2.5%), where the percentages are of those energies' mean size.", "method": "Plane-wave PAW DFT in our DFT code. rev-vdW-DF2 made the structures and vibrations, from starts that learned potentials proposed, and r²SCAN+rVV10, optB88-vdW and RPBE are single points on those structures. optB88-vdW is close kin to rev-vdW-DF2, so their agreement shows little, and RPBE has no dispersion, so it binds large fragments too weakly. A star marks what is adsorbed. Each fragment is alone in its cell on a clean face, where a film that grows is crowded and rough. Energies are electronic, with no zero-point energy unless they say so. The slab is Nb27Si60, with its lowest 45 atoms held, in a cell of 1.53 nm² by 22.5 Å, with a dipole correction. Its k-mesh is 2×2 shifted for structures and 3×3 shifted for energies, which are extrapolated from a Gaussian smearing of 0.2 eV. Each energy had a search for lower electronic states. rev-vdW-DF2's also tested for a magnet, and the other methods have spin only where it found one. Wavenumbers are with the slab held still, so by the reduced mass the stretch of a bond to one of its atoms is too low, by up to about half where that atom is much the lighter. Reactants and products are each at their lowest found, and apart, from runs that aren't among those timed here. Atoms count as bonded within 1.22 times the sum of their covalent radii plus 0.1 Å, and hollows of different stacking aren't told apart.", "search": "The learned potential PET-MAD began 18 scans and 40 guesses with the bonds half made, and refined the lowest, which it also tried at 24 other places. Another learned potential climbed from 32 copies of the lowest tops. DFT tried 3 of the lowest paths, and a lower one may exist. Moves between sites and conformers are taken to be faster than the step. One calculator jumped between all these structures, which is the likely cause of any warning on its trajectory's energy.", "known_errors": ["Against 15 barriers of small molecules on Ru, Rh, Ir and NiAl, derived from measurements (three are those of functionals that match molecular beams, one of them RPBE), the mean absolute error was 0.41 eV (46% of the mean size) in rev-vdW-DF2, 0.50 (55%) in r²SCAN+rVV10, 0.35 (39%) in optB88-vdW and 0.16 (18%) in RPBE. On average rev-vdW-DF2 put the 7 from the gas 0.56 eV (77%) too low, the 5 splittings on the surface 0.29 eV (31%) too low and the 3 recombinations 0.28 eV (22%) too high. In rev-vdW-DF2, 29 differences between them of over 0.2 eV (0.87 on average) were 58% off, and 86% had the right sign. So rev-vdW-DF2 missed our pass mark (0.2 eV and 25%, with differences under 50% off and 85% right in sign). RPBE met it. Trends between faces are barely tested. No measured case had a halogen, a precursor or a large ligand, or was on Mo or a silicide.", "A random 162 steps were searched again on PET-MAD alone, about three times as hard and from another seed. In rev-vdW-DF2 its top was over 0.1 eV lower (about 14% of a typical barrier) in 24, and that much higher in 11. Only 10 of the lower ones were converged saddles that lead to the products, and those were at most 0.5 eV lower.", "As a test of the program alone, VASP made r²SCAN+rVV10 single points on the same structures for 1099 steps of smaller fragments without spin. Its barriers differed from our DFT code's by a mean 0.004 eV (0.6% of their mean size), and by at most 0.03."], "outcome": "The top is a saddle that was converged on DFT's forces, with a negative curvature along its mode. DFT relaxations from its two sides gave the structures before and after it. Those could stop at 0.05 eV/Å, so either may be a shelf and no true minimum.", "top_above_the_reactants_eV": {"rev-vdW-DF2": 0.39, "r²SCAN+rVV10": 0.42, "optB88-vdW": 0.33, "RPBE": 0.3, "range": "0.12 eV, 33% of their mean size (0.09 eV without RPBE)"}, "reaction_energy_eV": {"rev-vdW-DF2": -3.2, "r²SCAN+rVV10": -3.38, "optB88-vdW": -3.36, "RPBE": -3.04, "range": "0.34 eV, 10% of their mean size (0.18 eV without RPBE)", "signs": "agree"}, "rates": {"about": "By transition-state theory, at kT/h over the highest in free energy of the top and the two sides, with no tunnelling, diffusion or count of equivalent paths. Where two fragments meet, a constant is per site, and is to be multiplied by both coverages. The adsorbate's atoms vibrate harmonically on a rigid slab, with imaginary modes and those under 50 cm⁻¹ raised to that, which understates the entropy of what is loosely bound.", "°C": [200, 300, 400], "forward": {"rev-vdW-DF2_zero_point_change_to_the_top_eV": -0.05, "rev-vdW-DF2_prefactor_over_the_top_at_300_°C_per_s": "1.2e+13", "log10_rate_constant_per_s": {"rev-vdW-DF2": [9.4, 10.1, 10.6], "r²SCAN+rVV10": [9.0, 9.8, 10.3], "optB88-vdW": [10.0, 10.6, 11.0], "RPBE": [10.3, 10.9, 11.2], "range": [1.3, 1.1, 0.9], "range_without_RPBE": [1.0, 0.8, 0.7]}}, "backward": {"rev-vdW-DF2_zero_point_change_to_the_top_eV": -0.04, "rev-vdW-DF2_prefactor_over_the_top_at_300_°C_per_s": "1.5e+13", "log10_rate_constant_per_s": {"rev-vdW-DF2": [-24.6, -18.0, -13.3], "r²SCAN+rVV10": [-26.9, -19.9, -14.9], "optB88-vdW": [-25.7, -18.9, -14.1], "RPBE": [-22.1, -15.9, -11.5], "range": [4.8, 4.0, 3.4], "range_without_RPBE": [2.3, 1.9, 1.6]}}}, "in_rev-vdW-DF2": {"apart": {"NO*": "N to 2 Nb and 1 Si; O to 2 Nb", "N*": "N to 2 Nb and 1 Si", "O*": "O to 2 Nb and 1 Si"}, "along_the_path": {"before": {"eV_against_the_top_on_the_structures_mesh": -0.16, "parting_N1–O2_Å": 1.43, "bonded": "N to 2 Nb and 1 Si; O to 1 Si"}, "top": {"eV_against_the_top_on_the_structures_mesh": 0.0, "parting_N1–O2_Å": 1.72, "bonded": "N to 2 Nb and 1 Si; O to 1 Si"}, "after": {"eV_against_the_top_on_the_structures_mesh": -3.16, "parting_N1–O2_Å": 2.86, "bonded": "N to 2 Nb and 1 Si; O to 2 Si"}}, "at_the_top": {"bonds_to_the_slab_Å": {"N1–Si(s)": [1.87], "N1–Nb(s)": [2.02, 2.09], "O2–Si(s)": [1.66]}, "own_bonds_Å": {"N1–O2": 1.72}, "bader_charge_e": -2.11, "bader_charges_e": {"N1": -1.16, "O2": -0.96}, "work_function_eV": {"clean": 4.98, "with_it": 5.16}, "d_band_centre_of_the_bonded_atoms_when_clean_eV": 0.6, "largest_move_of_a_slab_atom_Å": 0.84, "wavenumbers_cm-1": "372i 154 273 337 557 681", "structure_Å": "N1 0.00 0.00 -0.20; O2 -0.62 -0.56 1.30; Nb(s) -1.19 1.11 -1.52; Nb(s) 1.79 -0.01 -1.13; Si(s) -1.27 -1.36 -0.01"}}, "notes_on_the_results": {"doubts": ["NO* moves an atom of the slab by 1.26 Å, so it doesn't simply lie on the face as that was cut.", "N* moves an atom of the slab by 0.78 Å, so it doesn't simply lie on the face as that was cut.", "O* moves an atom of the slab by 0.78 Å, so it doesn't simply lie on the face as that was cut.", "The top moves an atom of the slab by 0.84 Å, so it doesn't simply lie on the face as that was cut."]}, "run_times": ["a search for a fragment's poses with the learned potential PET-MAD (89 atoms): 225 s on 16 vCPUs (Intel Xeon).", "a search for a step's saddles with the learned potential PET-MAD (89 atoms): 938 s on 16 vCPUs (AMD EPYC).", "rev-vdW-DF2 search for a saddle and its ends in our DFT code, with the learned potential PET-MAD choosing the steps, 2 runs (89 atoms): 684 to 1,003 s each on 16 vCPUs (AMD EPYC, Intel Xeon).", "rev-vdW-DF2 relaxation of a slab in our DFT code (87 atoms): 33 s on 16 vCPUs (AMD EPYC).", "rev-vdW-DF2 single point on a slab in our DFT code, with a search for lower electronic states, 3 runs (87 to 89 atoms): 16 to 244 s each on 16 vCPUs (AMD EPYC).", "r²SCAN+rVV10 single point on a slab in our DFT code, with a search for lower electronic states, 2 runs (87 to 89 atoms): 126 to 134 s each on 16 vCPUs (AMD EPYC).", "optB88-vdW single point on a slab in our DFT code, with a search for lower electronic states, 2 runs (87 to 89 atoms): 36 to 67 s each on 16 vCPUs (AMD EPYC, Intel Xeon).", "RPBE single point on a slab in our DFT code, with a search for lower electronic states, 2 runs (87 to 89 atoms): 31 to 39 s each on 16 vCPUs (AMD EPYC).", "searches for saddles and their ends with a learned potential, and not DFT (89 atoms): 24 s on one shared H100.", "rev-vdW-DF2 force constants of an adsorbate by finite differences in our DFT code (89 atoms): 158 s on 16 vCPUs (AMD EPYC)."]}